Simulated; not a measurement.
{"what": "Modifying a surface, as before an etch: O replaced by 2 Cl, on bare amorphous InGaZnO₄", "coverage": "4 exchanges in the cell, which is 3.4 per nm²", "series": "The coverage changes, through 1, 2, 4, 7 and 9 in the cell.", "method": "Plane-wave PAW DFT in our DFT code, with a smooth cutoff centred on 570 eV, a Γ-centred 2×2 mesh, a dipole correction, and Gaussian smearing of 0.02 eV, extrapolated to zero. Slabs and gases were relaxed in r²SCAN+rVV10. RPBE, rev-vdW-DF2 and HSE06 are single points on the r²SCAN+rVV10 structures and lattice, and of those only rev-vdW-DF2 has dispersion. The cell keeps the untreated lattice, so a modified layer can be strained. Energies have no zero-point, thermal or spin–orbit terms, and none is a barrier. Each slab's energy had a search for lower electronic states, spin-polarised ones included (a lighter one in HSE06). Each gas is the lowest of a few shapes, in each functional's own lowest spin, which needn't be the measured ground state.", "starting_surface": "Ga₁₂In₁₂Zn₁₂H₆O₅₁, over 116.4 Å². The slab was cut from a glass that the learned potential PET-MAD-S 1.6 quenched from the melt, and that r²SCAN+rVV10 relaxed to zero stress. Its lower part is held, and carries three split water molecules. That potential placed the water, and annealed the slab, and r²SCAN+rVV10 then chose among several forms. This is one patch of 1.2 nm² of one glass, whose sites differ from each other and from other patches'.", "search": "Basin hopping with short anneals, on the learned potentials PET-MAD-XS and PET-MAD-S (1.6), which have no spin, tried 7,541 structures, with the added atoms on the surface, in its bonds and beneath it. From the lowest, 200 more were tried on another learned potential. The lowest structures from other starting surfaces, at a neighbouring coverage (after a further search) and with other added elements were also tried here, first on a learned potential. The surface's own atoms could move, but none was added or lost beyond the exchange, which fixes only the net composition. A structure didn't count if a molecule had come off, if two like added atoms had bonded, if one lay among the held atoms, or if it stood over 6 Å above the starting top. DFT calculated 21 of them and relaxed 17, with PET-MAD-S choosing the optimiser's steps. The lowest in this cell needn't be the real surface's form, nor one that it can reach.", "known_errors": "This surface's values haven't been checked against measurements. On elemental metals, r²SCAN+rVV10 overbound 14 measured adatoms by a mean 12% of their bonds (0.41 eV), and RPBE erred by 5%. Against nine measured enthalpies of reactions among main-group gases, the bare electronic energies were off by a mean 2% (0.16 eV) in r²SCAN+rVV10, 8% in RPBE, 5% in rev-vdW-DF2 and 2% in HSE06. Against four of tungsten's fluorides, which also lack spin–orbit coupling, r²SCAN+rVV10 overbound by a mean 7% (0.9 eV). Removal energies haven't been checked against measurements, and aren't etch rates. They can jump by several eV between coverages, with how well the hole heals. Of about 1,600 whose remaining atoms another calculation also reached, a fifth were over 10% lower with the rest in its lowest known form. RPBE's removal energies can be far below the others'. In one test each on Si, TiN and HfO₂, relaxing the slabs in RPBE at its own volume raised them by 1, 5 and 19% (up to 0.65 eV), which closed under a fifth of that difference. A second search, twice as hard and from another seed, ended over 0.05 eV a cell above or below the first in 3 of 78 plain overlayers, and in 33 of 76 rebuilt layers. Those 33 differed by a median 3% of the mean reaction energy (0.04 eV), and four by over 10%. On the same structures and one k-point, VASP differed from our DFT code by a mean 0.7% in both 173 reaction energies (0.01 eV) and 100 removal energies (0.03 eV). Lower structures can still have been missed. A rebuilt layer's shift of levels depends on the structure that its search ended in, which all the methods share. In 76 such layers a second search moved it by a mean 22% (0.24 eV) in r²SCAN+rVV10, and by up to 2 eV, with a change of sign. It moved 78 plain overlayers' shifts by a mean 4%, and seven of those by 0.05 to 0.5 eV.", "lowest_structure_in_r²SCAN+rVV10": "Back bonds broken in the cell, besides those of the atoms that were exchanged: 2. Added atoms that lie beneath a neighbour: 0. Atoms other than H, N, O, S and halogens that lie over 1.2 Å from the starting places that they best match: 1 Zn (up to 1.5 Å). New bonds among the surface's own atoms: 1 Ga–O and 1 Zn–O.", "reaction_energies_eV (negative is downhill)": [{"reaction": "O(surface) + 2 HCl(g) → 2 Cl(surface) + H₂O(g)", "mean_from_the_starting_surface": {"r²SCAN+rVV10": -2.57, "RPBE": -1.68, "rev-vdW-DF2": -2.28, "HSE06": -2.19}, "methods_on_its_sign": "they agree", "mean_from_2_to_4_in_the_cell": {"r²SCAN+rVV10": -2.28, "RPBE": -1.23, "rev-vdW-DF2": -2.02, "HSE06": -1.72}}, {"reaction": "O(surface) + Cl₂(g) → 2 Cl(surface) + 1/2 O₂(g)", "mean_from_the_starting_surface": {"r²SCAN+rVV10": -2.0, "RPBE": -1.13, "rev-vdW-DF2": -1.58, "HSE06": -1.53}, "methods_on_its_sign": "they agree"}], "taking_off_an_atom": {"about": "The energy to take one atom of the surface into the gas, alone or with ligands from within 5 Å. PET-MAD-S ranked up to 12 unlike atoms that have enough within that reach, mostly with only their own and the nearest others, and DFT relaxed what the easiest of those left behind. That had no further search, so each value is an upper bound on its reaction's energy in this cell. A lone atom was taken from a modified site. Bonds and moves are net changes, since a like atom can drop into the hole. Only these products were tried.", "from_this_surface": [{"leaves_as": "InCl₃(g)", "its_unpaired_electrons_in_r²SCAN+rVV10": 0, "energy_eV": {"r²SCAN+rVV10": 4.47, "RPBE": 1.88, "rev-vdW-DF2": 3.75, "HSE06": 3.1}, "methods_on_the_sign": "they agree", "bonds_cut": {"In–O": 2, "Ga–Cl": 2}, "its_ligands": "It had 3 of its 3 ligands already.", "atoms_tried": 2, "largest_move_of_the_rest_Å": 0.58, "with_the_rest_in_its_lowest_known_form": {"about": "Another calculation reached a lower structure of the remaining atoms, from another starting surface on the same held atoms. Getting there from this one may take several hops, which weren't calculated.", "energy_eV": {"r²SCAN+rVV10": 3.85, "RPBE": 1.88, "rev-vdW-DF2": 3.33, "HSE06": 2.77}}}, {"leaves_as": "GaCl₃(g)", "its_unpaired_electrons_in_r²SCAN+rVV10": 0, "energy_eV": {"r²SCAN+rVV10": 3.27, "RPBE": 1.29, "rev-vdW-DF2": 2.79, "HSE06": 2.36}, "methods_on_the_sign": "they agree", "bonds_cut": {"Ga–O": 2, "Zn–Cl": 2}, "net_bonds_gained_by_the_rest": {"In–O": 1, "Ga–O": 1, "Zn–Cl": 1}, "its_ligands": "It had 2 of its 3 ligands, and took 1 from other atoms.", "atoms_tried": 4, "largest_move_of_the_rest_Å": 1.2}, {"leaves_as": "ZnCl₂(g)", "its_unpaired_electrons_in_r²SCAN+rVV10": 0, "energy_eV": {"r²SCAN+rVV10": 2.62, "RPBE": 0.95, "rev-vdW-DF2": 2.16, "HSE06": 1.8}, "methods_on_the_sign": "they agree", "bonds_cut": {"Zn–O": 3, "Ga–Cl": 1, "Zn–Cl": 1}, "net_bonds_gained_by_the_rest": {"In–O": 1, "Ga–O": 2, "Zn–Cl": 1, "Zn–O": -1}, "its_ligands": "It had 1 of its 2 ligands, and took 1 from other atoms.", "atoms_tried": 4, "largest_move_of_the_rest_Å": 1.12}]}, "the_modified_layer": {"about": "All in r²SCAN+rVV10, as means over each group. For the surface's own atoms, two numbers are the values before and after the modification. Bonds are judged by distance. A back bond joins two of the starting surface's atoms, other than H and terminal groups, and counts as broken once it's 25% longer or another atom has gone into it. ICOHP (more negative for a stronger covalent bond, and not a bond energy) and the bond order ICOBI come from our DFT code's own, still provisional projection, and compare only between bonds of the same elements. Bader's charges are left out where their basins are in doubt. Löwdin's depend on the projection, and show only trends.", "added_atoms": [{"atoms": "3 Cl, bonded to 1 Ga", "height_over_those_Å": 1.22, "Bader_charge_e": -0.59, "Löwdin_charge_e": -0.24, "Cl–Ga": {"length_Å": 2.142, "ICOHP_eV": -7.1, "ICOBI": 0.89}}, {"atoms": "2 Cl, bonded to 1 Ga and 1 In", "height_over_those_Å": 1.51, "Bader_charge_e": -0.56, "Löwdin_charge_e": -0.13, "Cl–In": {"length_Å": 2.524, "range_Å": [2.48, 2.57], "ICOHP_eV": -3.59, "ICOBI": 0.48}, "Cl–Ga": {"length_Å": 2.262, "range_Å": [2.22, 2.31], "ICOHP_eV": -5.25, "ICOBI": 0.64}}, {"atoms": "2 Cl, bonded to 2 Zn", "height_over_those_Å": 1.61, "Bader_charge_e": -0.57, "Löwdin_charge_e": -0.5, "Cl–Zn": {"length_Å": 2.266, "ICOHP_eV": -1.98, "ICOBI": 0.29}}, {"atoms": "1 Cl, bonded to 1 In", "height_over_those_Å": 1.45, "Bader_charge_e": -0.61, "Löwdin_charge_e": -0.36, "Cl–In": {"length_Å": 2.383, "ICOHP_eV": -5.38, "ICOBI": 0.73}}], "lowest_and_highest_added_atom_over_the_starting_top_Å": [-1.21, 0.98], "mean_distance_to_the_nearest_like_added_atom_Å": {"Cl": 3.38}, "the_surface's_atoms": [{"atoms": "3 Ga, bonded to 1 Cl of the added atoms", "rise_Å": -0.24, "Bader_charge_e": [1.9, 1.86], "change_of_Löwdin_charge_e": -0.17, "back_bonds_an_atom": {"before": 4.0, "kept": 3.0, "lost_in_the_exchange": 1.0}, "kept_back_bonds": {"to": "O", "length_Å": [1.884, 1.851], "ICOHP_eV": [-5.53, -6.15], "ICOBI": [0.587, 0.659]}}, {"atoms": "1 Ga, bonded to 2 Cl of the added atoms", "rise_Å": 0.25, "Bader_charge_e": [1.92, 1.79], "change_of_Löwdin_charge_e": -0.33, "back_bonds_an_atom": {"before": 4.0, "kept": 2.0, "broken": 1.0, "lost_in_the_exchange": 1.0}, "kept_back_bonds": {"to": "O", "length_Å": [1.88, 1.871], "ICOHP_eV": [-5.37, -5.48], "ICOBI": [0.57, 0.576]}}, {"atoms": "1 In, bonded to 3 Cl of the added atoms", "rise_Å": -0.07, "Bader_charge_e": [1.84, 1.82], "change_of_Löwdin_charge_e": -0.31, "back_bonds_an_atom": {"before": 4.0, "kept": 2.0, "lost_in_the_exchange": 2.0}, "kept_back_bonds": {"to": "O", "length_Å": [2.184, 2.172], "ICOHP_eV": [-3.42, -3.47], "ICOBI": [0.43, 0.419]}}, {"atoms": "4 Zn, bonded to 1 Cl of the added atoms", "rise_Å": 0.12, "Bader_charge_e": [1.29, 1.28], "change_of_Löwdin_charge_e": -0.02, "back_bonds_an_atom": {"before": 3.2, "kept": 2.5, "lost_in_the_exchange": 0.8, "new": {"O": 0.5}}, "kept_back_bonds": {"to": "O", "length_Å": [1.949, 1.973], "ICOHP_eV": [-1.88, -1.69], "ICOBI": [0.252, 0.219]}}], "broken_back_bonds_in_the_cell": 2}, "levels_eV": {"about": "The edges are the highest filled and lowest empty levels on the mesh, from the vacuum over the top face. The whole slab's are often states of its untreated back, so the upper half's take only levels with a third or more of their weight above about the starting slab's middle, and can jump by 1 eV or more as a level crosses that share. They are a thin slab's, which may be surface states, and aren't the bulk's ionisation energy or electron affinity.", "edges": {"r²SCAN+rVV10": {"before": {"whole_slab": [-7.22, -5.3], "upper_half": [-7.22, -5.3]}, "after": {"whole_slab": [-7.68, -5.74], "upper_half": [-7.68, -5.74]}}, "HSE06": {"before": {"whole_slab": [-8.01, -4.99], "upper_half": [-8.01, -4.99]}, "after": {"whole_slab": [-8.42, -5.46], "upper_half": [-8.42, -5.46]}}}, "rise_of_the_vacuum_level_over_the_held_atoms'_potential": {"r²SCAN+rVV10": 0.45, "RPBE": 0.51, "rev-vdW-DF2": 0.41, "HSE06": 0.46}}, "other_structures": {"others_that_r²SCAN+rVV10_relaxed_to_within_0.01_to_0.2_eV_a_cell": 4, "some_with_other_sites_or_bonds (which needn't be the next lowest)": [{"r²SCAN+rVV10_energy_above_this_one_eV_a_cell": 0.3, "added_atoms": "2 Cl bonded to 1 Ga; 2 Cl bonded to 1 In; 2 Cl bonded to 1 In and 1 Zn; 1 Cl bonded to 2 Zn; 1 Cl bonded to 2 Zn, with at least one of those over 0.6 Å above it. Broken bonds of the surface's own: 7. New ones: 8."}, {"r²SCAN+rVV10_energy_above_this_one_eV_a_cell": 0.43, "added_atoms": "3 Cl bonded to 1 Ga and 1 In; 2 Cl bonded to 1 Ga; 1 Cl bonded to 1 In; 1 Cl bonded to 2 Zn; 1 Cl bonded to 3 Zn. Broken bonds of the surface's own: 1. New ones: 1."}, {"r²SCAN+rVV10_energy_above_this_one_eV_a_cell": 0.52, "added_atoms": "3 Cl bonded to 1 Ga; 2 Cl bonded to 2 Zn; 1 Cl bonded to 1 Ga and 1 In; 1 Cl bonded to 1 In; 1 Cl bonded to 1 In and 1 Zn. Broken bonds of the surface's own: 0. New ones: 2."}]}, "structure": {"about": "Relaxed in r²SCAN+rVV10, in Cartesian Å, and without its 61 deepest atoms.", "cell": [[10.829, 0.0, 0.0], [0.318, 10.751, 0.0], [0.0, 0.0, 31.0]], "added": ["Cl 8.64 6.50 14.33", "Cl 9.59 9.72 13.63", "Cl 1.27 0.74 13.62", "Cl 0.53 4.48 13.60", "Cl 6.01 9.65 13.33", "Cl 3.80 3.24 12.75", "Cl 5.74 5.87 12.21", "Cl 2.99 8.59 12.14"], "others": ["Ga 7.85 6.31 12.34", "In 1.38 2.63 12.17", "Zn 10.19 8.26 12.00", "Zn 9.30 0.35 11.84", "O 8.95 5.00 11.56", "Ga 7.07 9.28 11.53", "Ga 10.81 5.33 11.53", "O 9.81 2.17 11.47", "O 8.25 7.82 11.34", "O 0.41 6.98 11.14", "Zn 1.86 10.24 11.08", "Ga 8.41 3.34 11.02", "O 6.65 2.87 10.98", "O 7.64 0.00 10.87", "O 10.77 9.76 10.80", "Ga 4.82 3.28 10.78", "O 1.60 1.36 10.57", "O 1.10 4.21 10.55", "Zn 4.12 8.58 10.19", "O 6.02 8.65 10.11", "O 4.46 1.68 9.89", "O 4.25 4.55 9.60", "In 6.54 1.22 9.59", "In 10.73 2.07 9.44", "O 3.03 10.12 9.34", "In 2.35 5.41 9.26", "O 8.97 3.32 9.23", "O 7.19 5.73 9.19"]}, "run_times": ["r²SCAN+rVV10 relaxation of the starting surface in our DFT code, with other functionals' single points (93 atoms): 1,005 s on 16 vCPUs (Intel Xeon).", "r²SCAN+rVV10 relaxations of a gas in our DFT code, with other functionals' single points, 7 runs (2 to 4 atoms): 89 to 800 s each on 8 vCPUs (AMD EPYC, Intel Xeon).", "relaxations with the treatment undone, on the learned potential PET-MAD-S (1.6): 112 s on 16 vCPUs (Intel Xeon Platinum 8488C).", "HSE06 single points in our DFT code, from r²SCAN+rVV10's states (93 atoms): 36 s on one H200.", "basin hopping on the learned potentials PET-MAD-XS and PET-MAD-S (1.6), 3 runs (97 atoms): 1,200 to 2,111 s each on 16 vCPUs (AMD EPYC).", "random changes to structures, with no calculation: 8 s on 4 vCPUs (Intel Xeon).", "relaxations with a learned potential, and not DFT, 3 runs (97 atoms): 2 to 21 s each on one shared H100.", "r²SCAN+rVV10 relaxations of a coverage's candidates in our DFT code, with other functionals' single points, 2 runs (97 atoms): 952 to 2,029 s each on 16 vCPUs (AMD EPYC, Intel Xeon Platinum 8488C).", "r²SCAN+rVV10 relaxations of the surfaces that products leave behind, in our DFT code, with other functionals' single points (93 atoms): 9,747 s on 16 vCPUs (Intel Xeon).", "HSE06 single points in our DFT code, from r²SCAN+rVV10's states (97 atoms): 8,931 s on 32 vCPUs (Intel Xeon)."]}